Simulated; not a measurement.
{"material": "MoSi₂N₄ on GeS", "family": "stacked monolayers of unlike semiconductors", "design": {"first": "GeS", "second": "MoSi2N4"}, "what": "The band offsets of one monolayer on another. The barrier for an electron is the second sheet's conduction edge less the first's, and for a hole the first's valence edge less the second's. Where a sheet's two faces are of different elements, the one named last faces the other sheet. A polar sheet's free structure may be given either way up. No sheet's stability was tested. Structures are Cartesian, in Å.", "method": "The programs are VASP 6.6.1 (our patched build r9) and our DFT code, both without spin polarisation. Each free sheet is relaxed in r²SCAN+rVV10 in VASP, within its structure type, after a rough relaxation in PBEsol. Its band edges against the vacuum are from HSE06 in VASP, plus a shift by spin–orbit coupling. Its r²SCAN edges, which are given for comparison, are also VASP's, without the coupling. For GeS, the spin–orbit shift is from r²SCAN in VASP. For MoSi₂N₄, the spin–orbit shift is from r²SCAN in VASP. A slightly strained common cell gives the spacing, the binding and the dipole that joining makes, which is added to the offsets. The stack is relaxed in r²SCAN+rVV10 in VASP, with no dipole correction, and then in our DFT code, with a dipole correction, to forces of 0.03 eV/Å. Its binding and dipole are from single points in r²SCAN+rVV10 in our DFT code, with a dipole correction and without spin–orbit coupling. The common cell stands for a twisted or incommensurate stack, on which the spacing and binding depend. The sheets' mixing of states and screening of each other are left out, as are excitons, and an alloy is one ordered cell. The check against measurements used only VASP, with spin–orbit shifts from r²SCAN, so the steps in our DFT code are untested against measurement.", "check_against_measurements": {"summary": "No barrier for electrons was scored against a measurement in this family. Five between dichalcogenides of Mo, W or Pt were missed by 0.07 eV on average (Baranowski 2017, Li 2021, Catanzaro 2023, Zhao 2024, Zhang 2025). The one that was found for another sheet, from MoS₂ into BN, is converted from two measurements for holes that disagree (Xing 2020, Huberich 2026), and the calculation is 1.3 eV under their mean. The barrier for holes failed its check, mostly through doubtful measurements that it missed by up to 2.8 eV, as from WSe₂ into SnS₂ (Zribi 2019). It was 0.4 to 0.5 eV too small into BN from three dichalcogenides (Ulstrup 2019, Sushko 2020, Magorrian 2022), and 0.4 too large from MoSe₂ into PbI₂ (Xiao 2020). From WS₂ into GaS it is 0.97 eV, against 0.58 for stoichiometric GaS and 0.92 for a sulphur-poor film (Lu 2021). The least change below is a guess from those misses. No binding energy was checked.", "properties": {"barrier for electrons": {"bar": "unchecked", "least_change_taken_as_resolved": "0.6 eV"}}, "failed": {"barrier for holes": "an error in a change of 1.12 eV, against a bar of 0.35 and 1.07 for predicting no change, mostly through three doubtful measurements among nine"}}, "caution": "Some of these results are doubtful; see the notes after them.", "first": {"name": "GeS", "formula": "GeS", "structure_type": "puckered, like black phosphorus", "edges_against_the_facing_vacuum_eV": {"r2SCAN": {"valence": -5.31, "conduction": -3.317}, "HSE06": {"valence": -5.547, "conduction": -3.118}, "HSE06_with_spin_orbit_shift": {"valence": -5.545, "conduction": -3.165}}, "edges_in_this_cell's_zone": ["Γ", "0.68 Å⁻¹ from Γ"], "gap_eV": 2.38, "least_direct_gap_eV": 2.438, "vacuum_rise_from_far_to_facing_side_eV": 0.0, "before_relaxing": {"symbols": ["Ge", "S", "Ge", "S"], "cell": [[3.7125, 0.0, 0.0], [0.0, 4.095, 0.0], [0.0, 0.0, 16.385]], "positions": [[0.0, 0.1638, 9.385], [1.85625, 1.8837, 9.385], [1.85625, 2.2113, 7.0], [0.0, -0.1638, 7.0]]}, "relaxed": {"symbols": ["Ge", "S", "Ge", "S"], "cell": [[3.533215, 0.0, 0.0], [0.0, 4.599905, 0.0], [0.0, 0.0, 16.607049]], "positions": [[3.533215, 0.345989, 9.607049], [1.766607, 1.953964, 9.303468], [1.766607, 2.645942, 7.0], [-0.0, 4.253916, 7.303581]]}}, "second": {"name": "MoSi2N4", "formula": "MoSi2N4", "structure_type": "seven planes, like MoSi₂N₄", "edges_against_the_facing_vacuum_eV": {"r2SCAN": {"valence": -5.444, "conduction": -3.516}, "HSE06": {"valence": -5.892, "conduction": -3.493}, "HSE06_with_spin_orbit_shift": {"valence": -5.893, "conduction": -3.497}}, "edges_in_this_cell's_zone": ["Γ", "K"], "gap_eV": 2.396, "least_direct_gap_eV": 2.538, "vacuum_rise_from_far_to_facing_side_eV": -0.0, "before_relaxing": {"symbols": ["N", "Si", "N", "Mo", "N", "Si", "N"], "cell": [[2.9484, 0.0, 0.0], [-1.4742, 2.553389, 0.0], [0.0, 0.0, 21.283563]], "positions": [[1.4742, 0.85113, 7.0], [0.0, 1.70226, 7.643982], [0.0, 1.70226, 9.463982], [0.0, 0.0, 10.641782], [0.0, 1.70226, 11.819581], [0.0, 1.70226, 13.639581], [1.4742, 0.85113, 14.283563]]}, "relaxed": {"symbols": ["N", "Si", "N", "Mo", "N", "Si", "N"], "cell": [[2.891217, 0.0, 0.0], [-1.445609, 2.503867, 0.0], [0.0, 0.0, 20.957404]], "positions": [[1.445609, 0.834622, 7.0], [0.0, 1.669245, 7.495911], [0.0, 1.669245, 9.231317], [0.0, -0.0, 10.478702], [0.0, 1.669245, 11.726088], [0.0, 1.669245, 13.461494], [1.445609, 0.834622, 13.957404]]}}, "alignment": "type II, with electrons in MoSi₂N₄ and holes in GeS, 1.84 eV apart", "barriers_from_first_into_second_eV": {"electron": -0.544, "hole": 0.56}, "stack": {"principal_strains": [[-0.0272, -0.0282], [0.0308, 0.0296]], "spacing_A": 3.262, "rigid_binding_meV_per_A2": 18.48, "rise_of_second_sheet_by_the_dipole_eV": -0.212, "before_relaxing": {"symbols": ["Ge", "S", "Ge", "S", "Ge", "S", "Ge", "S", "Ge", "S", "Ge", "S", "Ge", "S", "Ge", "S", "Ge", "S", "Ge", "S", "Ge", "S", "Ge", "S", "N", "Si", "N", "Mo", "N", "Si", "N", "N", "Si", "N", "Mo", "N", "Si", "N", "N", "Si", "N", "Mo", "N", "Si", "N", "N", "Si", "N", "Mo", "N", "Si", "N", "N", "Si", "N", "Mo", "N", "Si", "N", "N", "Si", "N", "Mo", "N", "Si", "N", "N", "Si", "N", "Mo", "N", "Si", "N", "N", "Si", "N", "Mo", "N", "Si", "N", "N", "Si", "N", "Mo", "N", "Si", "N", "N", "Si", "N", "Mo", "N", "Si", "N", "N", "Si", "N", "Mo", "N", "Si", "N", "N", "Si", "N", "Mo", "N", "Si", "N"], "cell": [[8.940601, 0.0, 0.0], [-0.0, 10.311695, 0.0], [0.0, 0.0, 27.119453]], "positions": [[0.336241, 3.437232, 9.607049], [1.89891, 5.155848, 9.303468], [2.571391, 5.155848, 7.0], [4.13406, 6.874463, 7.303581], [4.806541, 3.437232, 9.607049], [6.369211, 5.155848, 9.303468], [7.041692, 5.155848, 7.0], [8.60436, 6.874463, 7.303581], [0.336241, 0.0, 9.607049], [1.89891, 1.718616, 9.303468], [2.571391, 1.718616, 7.0], [4.13406, 3.437232, 7.303581], [4.806541, 0.0, 9.607049], [6.369211, 1.718616, 9.303468], [7.041692, 1.718616, 7.0], [8.60436, 3.437232, 7.303581], [0.336241, 6.874463, 9.607049], [1.89891, 8.59308, 9.303468], [2.571391, 8.59308, 7.0], [4.13406, 0.0, 7.303581], [4.806541, 6.874463, 9.607049], [6.369211, 8.59308, 9.303468], [7.041692, 8.59308, 7.0], [8.60436, 0.0, 7.303581], [6.270401, 3.607232, 20.119453], [6.2704, 1.888616, 19.623542], [6.2704, 1.888616, 17.888136], [7.760501, 2.747924, 16.640751], [6.2704, 1.888616, 15.393365], [6.2704, 1.888616, 13.657959], [6.270401, 3.607232, 13.162049], [4.7803, 1.029309, 20.119453], [4.7803, 9.622387, 19.623542], [4.7803, 9.622387, 17.888136], [6.270401, 0.17, 16.640751], [4.7803, 9.622387, 15.393365], [4.7803, 9.622387, 13.657959], [4.7803, 1.029309, 13.162049], [6.270401, 8.76308, 20.119453], [6.2704, 7.044464, 19.623542], [6.2704, 7.044464, 17.888136], [7.760501, 7.903771, 16.640751], [6.2704, 7.044464, 15.393365], [6.2704, 7.044464, 13.657959], [6.270401, 8.76308, 13.162049], [4.7803, 6.185156, 20.119453], [4.7803, 4.46654, 19.623542], [4.7803, 4.46654, 17.888136], [6.270401, 5.325848, 16.640751], [4.7803, 4.46654, 15.393365], [4.7803, 4.46654, 13.657959], [4.7803, 6.185156, 13.162049], [3.2902, 3.607232, 20.119453], [3.2902, 1.888616, 19.623542], [3.2902, 1.888616, 17.888136], [4.780301, 2.747924, 16.640751], [3.2902, 1.888616, 15.393365], [3.2902, 1.888616, 13.657959], [3.2902, 3.607232, 13.162049], [1.8001, 1.029309, 20.119453], [1.8001, 9.622387, 19.623542], [1.8001, 9.622387, 17.888136], [3.2902, 0.17, 16.640751], [1.8001, 9.622387, 15.393365], [1.8001, 9.622387, 13.657959], [1.8001, 1.029309, 13.162049], [3.2902, 8.76308, 20.119453], [3.2902, 7.044464, 19.623542], [3.2902, 7.044464, 17.888136], [4.7803, 7.903771, 16.640751], [3.2902, 7.044464, 15.393365], [3.2902, 7.044464, 13.657959], [3.2902, 8.76308, 13.162049], [1.8001, 6.185156, 20.119453], [1.8001, 4.46654, 19.623542], [1.8001, 4.46654, 17.888136], [3.2902, 5.325848, 16.640751], [1.8001, 4.46654, 15.393365], [1.8001, 4.46654, 13.657959], [1.8001, 6.185156, 13.162049], [0.31, 3.607232, 20.119453], [0.31, 1.888616, 19.623542], [0.31, 1.888616, 17.888136], [1.8001, 2.747924, 16.640751], [0.31, 1.888616, 15.393365], [0.31, 1.888616, 13.657959], [0.31, 3.607232, 13.162049], [7.760501, 1.029309, 20.119453], [7.7605, 9.622387, 19.623542], [7.7605, 9.622387, 17.888136], [0.31, 0.17, 16.640751], [7.7605, 9.622387, 15.393365], [7.7605, 9.622387, 13.657959], [7.760501, 1.029309, 13.162049], [0.31, 8.76308, 20.119453], [0.309999, 7.044464, 19.623542], [0.309999, 7.044464, 17.888136], [1.8001, 7.903771, 16.640751], [0.309999, 7.044464, 15.393365], [0.309999, 7.044464, 13.657959], [0.31, 8.76308, 13.162049], [7.760501, 6.185156, 20.119453], [7.7605, 4.46654, 19.623542], [7.7605, 4.46654, 17.888136], [0.31, 5.325848, 16.640751], [7.7605, 4.46654, 15.393365], [7.7605, 4.46654, 13.657959], [7.760501, 6.185156, 13.162049]]}, "relaxed": {"symbols": ["Ge", "S", "Ge", "S", "Ge", "S", "Ge", "S", "Ge", "S", "Ge", "S", "Ge", "S", "Ge", "S", "Ge", "S", "Ge", "S", "Ge", "S", "Ge", "S", "N", "Si", "N", "Mo", "N", "Si", "N", "N", "Si", "N", "Mo", "N", "Si", "N", "N", "Si", "N", "Mo", "N", "Si", "N", "N", "Si", "N", "Mo", "N", "Si", "N", "N", "Si", "N", "Mo", "N", "Si", "N", "N", "Si", "N", "Mo", "N", "Si", "N", "N", "Si", "N", "Mo", "N", "Si", "N", "N", "Si", "N", "Mo", "N", "Si", "N", "N", "Si", "N", "Mo", "N", "Si", "N", "N", "Si", "N", "Mo", "N", "Si", "N", "N", "Si", "N", "Mo", "N", "Si", "N", "N", "Si", "N", "Mo", "N", "Si", "N"], "cell": [[8.940601, 0.0, 0.0], [0.0, 10.311695, 0.0], [0.0, 0.0, 26.846491]], "positions": [[0.543418, 3.474404, 9.666738], [2.188336, 5.194515, 9.452825], [2.793369, 5.194811, 7.111664], [4.411968, 6.924211, 7.356333], [5.019553, 3.487446, 9.73146], [6.652423, 5.204521, 9.460627], [7.255525, 5.210098, 7.115503], [8.900588, 6.910221, 7.397199], [0.557682, 0.058683, 9.720981], [2.200241, 1.768085, 9.438601], [2.806862, 1.76615, 7.104868], [4.429143, 3.486094, 7.390653], [5.029967, 0.019351, 9.706549], [6.643446, 1.761435, 9.472048], [7.245984, 1.756291, 7.122083], [8.876206, 3.47906, 7.335331], [0.559212, 6.913815, 9.733998], [2.177567, 8.639784, 9.460914], [2.778222, 8.640979, 7.115205], [4.419907, 0.035607, 7.375856], [5.025612, 6.939147, 9.685689], [6.683661, 8.636046, 9.417967], [7.288609, 8.636642, 7.091577], [8.895181, 0.057779, 7.386434], [6.197813, 3.595009, 19.813559], [6.197845, 1.875931, 19.349896], [6.197934, 1.874878, 17.610757], [7.688055, 2.734412, 16.390104], [6.198552, 1.876439, 15.169024], [6.2002, 1.87649, 13.430366], [6.198713, 3.594711, 12.965231], [4.707631, 1.017177, 19.813241], [4.707754, 9.609908, 19.34944], [4.707856, 9.609272, 17.610196], [6.198125, 0.156318, 16.38861], [4.707995, 9.610012, 15.167497], [4.706389, 9.610631, 13.427742], [4.709203, 1.021752, 12.971498], [6.197739, 8.751102, 19.812971], [6.197839, 7.031992, 19.349674], [6.197841, 7.031281, 17.610651], [7.68821, 7.890136, 16.388756], [6.197501, 7.031654, 15.170091], [6.198782, 7.031366, 13.432828], [6.195629, 8.750555, 12.967568], [4.707634, 6.17308, 19.81321], [4.707746, 4.453845, 19.350143], [4.707854, 4.45261, 17.611036], [6.197647, 5.311857, 16.389918], [4.708248, 4.451281, 15.168532], [4.706096, 4.451448, 13.429437], [4.709622, 6.169547, 12.973565], [3.217518, 3.595001, 19.813541], [3.217587, 1.87594, 19.34994], [3.217526, 1.874784, 17.610654], [4.707416, 2.73368, 16.389559], [3.21652, 1.874665, 15.167094], [3.216404, 1.877554, 13.426446], [3.214288, 3.595603, 12.971142], [1.727497, 1.017017, 19.813316], [1.727541, 9.609769, 19.349369], [1.72755, 9.608519, 17.610184], [3.21753, 0.156416, 16.388869], [1.727343, 9.608806, 15.168222], [1.728793, 9.608299, 13.429861], [1.725926, 1.01565, 12.967005], [3.217616, 8.751062, 19.8129], [3.217631, 7.031999, 19.34964], [3.217694, 7.031201, 17.610398], [4.707459, 7.89063, 16.389279], [3.217994, 7.030173, 15.167285], [3.218625, 7.032509, 13.427379], [3.218568, 8.75103, 12.970326], [1.727423, 6.173288, 19.813261], [1.727496, 4.454045, 19.35023], [1.727574, 4.453524, 17.611224], [3.218161, 5.312259, 16.39], [1.72809, 4.454997, 15.17087], [1.729648, 4.455511, 13.433349], [1.728044, 6.173968, 12.966938], [0.237335, 3.595088, 19.813616], [0.237444, 1.875934, 19.350133], [0.23753, 1.874806, 17.611095], [1.727622, 2.734338, 16.390089], [0.237872, 1.874673, 15.169936], [0.2364, 1.874383, 13.43226], [0.239677, 3.596153, 12.977919], [7.687812, 1.017005, 19.813241], [7.687899, 9.609781, 19.349356], [7.687934, 9.608649, 17.610011], [0.237197, 0.155772, 16.389295], [7.688112, 9.607803, 15.165979], [7.688233, 9.609942, 13.42516], [7.687989, 1.017391, 12.970758], [0.237316, 8.751025, 19.812774], [0.237441, 7.031997, 19.349425], [0.237534, 7.031226, 17.610094], [1.727553, 7.889689, 16.388497], [0.237644, 7.031001, 15.166028], [0.23566, 7.031899, 13.424781], [0.238743, 8.751127, 12.966335], [7.687919, 6.173193, 19.813164], [7.687952, 4.453977, 19.350144], [7.687859, 4.453243, 17.610971], [0.237071, 5.312701, 16.389437], [7.686984, 4.452691, 15.168177], [7.687392, 4.455781, 13.428366], [7.685505, 6.173305, 12.971029]]}}, "notes_on_the_results": {"warnings": ["One barrier is too near zero for this method to settle the type of alignment.", "MoSi₂N₄ isn't polar when free, but distorts in the stack. By our DFT code's single point on that sheet alone, the vacuum level then rises by 0.04 eV across it (2% of the smaller gap), from the first sheet's side to the second's. The dipole and the barriers leave that step out."]}, "run_times": ["relaxation in r²SCAN+rVV10, in our DFT code (108 atoms): 101 s on 16 vCPUs (AMD EPYC).", "single point in r²SCAN+rVV10, in our DFT code (108 atoms): 66 s on 16 vCPUs (Intel Xeon).", "single point in r²SCAN+rVV10, in our DFT code, 2 runs (24 to 84 atoms): 43 to 67 s each on 8 vCPUs (Intel Xeon)."]}